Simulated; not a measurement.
{"formula": "Y2Ge2O7", "space_group": "P-1", "property": "Bader charges", "method": {"name": "r²SCAN, with Bader's analysis of the density", "program": "our DFT code", "known_error": "In our tests on over 100 crystals, our DFT code's and VASP's mean charges of an element differed by 0.01 e in the median, and by about 0.3 e at most, in perchlorates, where our DFT code's match a calculation with all the electrons."}, "notes": ["Sites are numbered by element in the order of the structure's list, and are given only where an element's atoms differ by 0.05 e or more.", "A Bader charge is not an oxidation state: in a salt it's usually smaller, and in an alloy it also counts how the atoms share the space.", "Our own script averages the atoms' charges, and gives any maximum of the density on a bond between two like atoms of a non-metal or metalloid to those atoms.", "The remaining notes are on the crystal's structure and ground state.", "The gap in r²SCAN is typically 20 to 30% too narrow, by our tests."], "structure": {"cell": {"a": 6.802, "b": 6.848, "c": 12.171, "alpha": 94.57, "beta": 90.49, "gamma": 92.72}, "sites": [["Y", "2i", 0.0434, 0.1449, 0.3592], ["Y", "2i", 0.1892, 0.6722, 0.8841], ["Y", "2i", 0.261, 0.3438, 0.6303], ["Y", "2i", 0.3157, 0.0396, 0.1128], ["Ge", "2i", 0.1572, 0.1569, 0.8857], ["Ge", "2i", 0.2513, 0.6418, 0.4084], ["Ge", "2i", 0.306, 0.514, 0.1657], ["Ge", "2i", 0.4222, 0.8426, 0.6303], ["O", "2i", 0.0112, 0.0013, 0.1911], ["O", "2i", 0.0627, 0.8042, 0.4161], ["O", "2i", 0.0862, 0.2246, 0.0197], ["O", "2i", 0.0962, 0.4076, 0.225], ["O", "2i", 0.1798, 0.417, 0.456], ["O", "2i", 0.2287, 0.3564, 0.8156], ["O", "2i", 0.2511, 0.6771, 0.6871], ["O", "2i", 0.2587, 0.0257, 0.6164], ["O", "2i", 0.2703, 0.6974, 0.0775], ["O", "2i", 0.3437, 0.9928, 0.9145], ["O", "2i", 0.3582, 0.0888, 0.3039], ["O", "2i", 0.4118, 0.6325, 0.2941], ["O", "2i", 0.4595, 0.7294, 0.4956], ["O", "2i", 0.4694, 0.3389, 0.1204]], "relaxed_in": "r²SCAN", "starting_structure": "a calculated one from the Alexandria database"}, "values": {"mean_charges_e": {"Y": 2.31, "Ge": 2.45, "O": -1.36}, "charges_of_unlike_sites_e": {"O1": -1.38, "O2": -1.35, "O3": -1.37, "O4": -1.36, "O5": -1.36, "O6": -1.36, "O7": -1.39, "O8": -1.36, "O9": -1.37, "O10": -1.4, "O11": -1.35, "O12": -1.32, "O13": -1.34, "O14": -1.35}, "mean_basin_volumes_Å3": {"Y": 12.5, "Ge": 7.8, "O": 14.4}}, "ground_state": {"method": "r²SCAN", "program": "our DFT code", "energy_above_hull_meV_per_atom": 30, "magnetic_order": "none"}, "notes_on_the_results": {"notes": ["The remaining notes are on the crystal's structure and ground state.", "The crystal lies 30 meV per atom above another structure of this formula, one from the Materials Project in space group Fd-3m.", "Another structure of this formula, a measured one (COD 2016209) in space group P4_32_12, lies 22 meV per atom below the crystal."]}, "run_times": {"this_property": ["Our DFT code, r²SCAN single point with Bader charges (44 atoms, 72 k-points): 35 s on 16 vCPUs (AMD EPYC)."]}}